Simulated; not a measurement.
{"formula": "CsNaGe2", "space_group": "P2_1/c", "property": "band gap", "method": {"name": "HSE06, without phonons or spin–orbit coupling, but for the values that name the coupling", "program": "dft", "known_error": "In our tests on 150 semiconductors to which it gave 1 to 4 eV, HSE06 missed the measured gap by 0.3 eV on average, and was up to about 1 eV too narrow in ionic ones."}, "notes": ["Coordinates of k are in the reciprocal axes of the conventional cell."], "values": {"band_gap_eV": 1.55, "gap_type": "direct", "valence_top_at": "zone-boundary point k = (0.5, 0, 0)", "conduction_bottom_at": "zone-boundary point k = (0.5, 0, 0)", "least_direct_gap_eV": 1.55, "band_gap_with_spin_orbit_eV": 1.55}, "structure": {"cell": {"a": 8.519, "b": 9.766, "c": 13.372, "beta": 111.51}, "sites": [["Cs", "4e", 0.0075, 0.0187, 0.2772], ["Cs", "4e", 0.1517, 0.2052, 0.0339], ["Na", "4e", 0.4456, 0.6016, 0.8978], ["Na", "4e", 0.4513, 0.5351, 0.3143], ["Ge", "4e", 0.2672, 0.5988, 0.0595], ["Ge", "4e", 0.288, 0.6917, 0.6729], ["Ge", "4e", 0.3148, 0.6645, 0.4907], ["Ge", "4e", 0.4413, 0.222, 0.3539]], "relaxed_in": "r²SCAN", "starting_structure": "a calculated one from the Materials Project"}, "ground_state": {"method": "r²SCAN", "program": "dft", "energy_above_hull_meV_per_atom": 0, "band_gap_eV": 1.38, "magnetic_order": "none"}, "notes_on_the_results": {"notes": ["Spin–orbit coupling doesn't change the gap in r²SCAN on this structure, and so is taken not to change HSE06's."]}, "run_times": {"this_property": ["HSE06 single point with band energies (32 atoms, 6 k-points, bands at 6 k-points): 48 s on 32 vCPUs (AMD EPYC).", "r²SCAN+SOC single point with band energies (32 atoms, 12 k-points, with a search for the band edges over many further k-points): 52 s on 16 vCPUs (AMD EPYC).", "Together these used 39 vCPU-minutes.", "Of these, the runs added for a study of the band edges with spin–orbit coupling (methods run: r²SCAN+SOC) used 14 vCPU-minutes.", "A calculation may also rest on runs that weren't added for it."]}}